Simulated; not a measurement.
{"formula": "La3RhSe2", "space_group": "I4/mmm", "property": "orbital make-up of the electronic states", "method": {"name": "r²SCAN+rVV10, with Löwdin's projections of the states", "program": "our DFT code", "known_error": "In our tests on 61 crystals, our DFT code and VASP agreed within 0.05 eV on a centre and 1 point on a share nine times in ten, but another choice of orbitals often changes a share by 10 to 60% of itself, and typically moves a centre by 0.1 eV, or by 0.3 for an early metal's d and 0.7 for a metal's p."}, "notes": ["Our DFT code projects the states on free atoms' orbitals, made orthogonal by Löwdin's method, and our own script averages over energy, so counts and shares are approximate.", "A shell's centre is the mean energy of the middle 80% of its filled states, over all its element's atoms, and its marks are the means around their 10% and 90% points. Its count includes its share of the bonds, so a formally empty shell has one too.", "Energies are from the Fermi level, and states are counted down to −12 eV, or −17 for La 5d and Se 4p. A shell may have gaps between its marks, so its centre is a mean and needn't be a level. Weight in a distant band can pull a mark far out, and the centre too.", "Densities of states are of both spins, and are converged to about 5%, except beside narrow peaks and in dips. Those at the Fermi level are averaged over about 0.1 eV, so beside a steep edge they take in its tail.", "The rest of the states lies in shells that aren't named, such as most elements' outer s, or in no orbital, as between the atoms. Most metals' empty p shells aren't projected on, so their neighbours' counts and shares take in part of that weight.", "The d shell of La is wide enough to take in part of the neighbours' states, so its weight in the filled states and at the Fermi level can be too high.", "The f shell of La is empty in the free atom, so its count is mixed in from other states, and its weight in the filled states and at the Fermi level depends much on the projection.", "These states are calculated without spin–orbit coupling, which would split Se 4p."], "values": {"filled_shells": {"La 5d": {"electrons_per_atom": 2.0, "centre_eV": -2.96, "lower_mark_eV": null, "upper_mark_eV": -0.3}, "La 4f": {"electrons_per_atom": 0.2, "centre_eV": -2.52, "lower_mark_eV": -4.2, "upper_mark_eV": -0.3}, "Rh 4d": {"electrons_per_atom": 8.3, "centre_eV": -2.69, "lower_mark_eV": -3.2, "upper_mark_eV": -2.0}, "Se 4p": {"electrons_per_atom": 4.5, "centre_eV": -4.29, "lower_mark_eV": -5.1, "upper_mark_eV": -3.3}}, "states_at_the_fermi_level_per_eV_per_atom": 0.67, "mean_states_per_eV_per_atom_in_ranges_from_the_fermi_level": {"−1.5 to 0 eV": 0.29, "−0.3 to 0 eV": 0.46, "0 to 0.3 eV": 0.89, "0 to 1.5 eV": 1.0}, "shares_at_the_fermi_level_percent": {"La 5d": 71, "La 4f": 9, "Rh 4d": 6, "Se 4p": 3, "the rest": 12}, "states_at_the_fermi_level_per_eV_per_atom_of_its_element": {"La 5d": 0.95, "La 4f": 0.12, "Rh 4d": 0.26, "Se 4p": 0.052}}, "structure": {"cell": {"a": 4.325, "c": 17.834}, "sites": [["La", "2a", 0, 0, 0], ["La", "4e", 0, 0, 0.3464], ["Rh", "2b", 0, 0, 0.5], ["Se", "4e", 0, 0, 0.1715]], "relaxed_in": "r²SCAN+rVV10", "starting_structure": "a calculated one from the Alexandria database"}, "ground_state": {"method": "r²SCAN+rVV10", "program": "our DFT code", "energy_above_hull_meV_per_atom": 50, "magnetic_order": "none"}, "notes_on_the_results": {"notes": ["Part of La 5d lies far down, among the s bands, which pull its lower mark down to −7.1 eV, so that isn't given as a value.", "Within 1.5 eV of the Fermi level the density of states, per eV and atom and averaged over about 0.1 eV, is highest (2.28) at the upper end of that range. Within 1.5 eV of the Fermi level it is lowest (0.037) at −1.00 eV."]}, "run_times": {"this_property": ["Our DFT code, r²SCAN+rVV10 single point with density of states (6 atoms, 9×9×9 k-mesh, 16×16×16 k-mesh for the density of states): 25 s on 16 vCPUs (AMD EPYC)."]}}